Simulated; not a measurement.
{"formula": "GaN", "space_group": "P4_2/mnm", "property": "spin–orbit splittings at the band edges", "method": {"name": "r²SCAN with spin–orbit coupling", "program": "dft", "known_error": "In our tests on 11 semiconductors with no atom heavier than tellurium, r²SCAN's split-off energies were typically 5% under the measured ones (in Carrier and Wei, arXiv:cond-mat/0403409), while its gaps are usually too narrow, and its spin splittings have had only one test against measurement (Sakano et al., arXiv:1205.3005)."}, "notes": ["The bands, and so the gap, were made self-consistent with spin–orbit coupling, with no atom moved.", "The crystal has an inversion, which with time reversal keeps every level twofold, so no band's spins are split.", "The remaining notes are on the crystal's structure and ground state.", "The gap in r²SCAN is typically 20 to 30% too narrow, by our tests."], "values": {"r²SCAN_gap_without_the_coupling_eV": 2.34, "r²SCAN_gap_with_the_coupling_eV": 2.34, "valence_top_at": "Γ", "conduction_bottom_at": "Γ", "valence_spin_splitting_meV": 0, "valence_spin_splitting_coefficient_α_eV_Å": 0, "conduction_spin_splitting_meV": 0, "conduction_spin_splitting_coefficient_α_eV_Å": 0}, "measured": ["Measured on GaN (2H, P63mc): band gap 3.39 eV (direct).", "Measured on GaN (P63mc): band gap 3.44 eV (direct).", "Measured on GaN (hexagonal, P63mc): band gap 3.5 eV (0 K)."], "structure": {"cell": {"a": 5.468, "c": 3.182}, "sites": [["Ga", "4f", 0.1792, 0.1792, 0], ["N", "4g", 0.1828, 0.8172, 0]], "relaxed_in": "r²SCAN", "starting_structure": "a calculated one from the Alexandria database"}, "ground_state": {"method": "r²SCAN", "program": "dft", "energy_above_hull_meV_per_atom": 56, "magnetic_order": "none"}, "notes_on_the_results": {"notes": ["Without the coupling, neither edge is a threefold level that lies clear of the other bands, so no split-off energy is given.", "The remaining notes are on the crystal's structure and ground state.", "The crystal lies 56 meV per atom above another structure of this formula, one from the Materials Project in space group P6_3mc."]}, "run_times": {"this_property": ["r²SCAN+SOC single point with band energies (8 atoms, 90 k-points, with a search for the band edges over many further k-points): 6 s on 16 vCPUs (AMD EPYC)."]}}